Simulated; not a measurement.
{"formula": "HfPt2Zn", "space_group": "Pmmn", "property": "electric field gradients and quadrupole couplings", "method": {"name": "r²SCAN", "program": "dft", "known_error": "These runs use's own PAW data, which differ from the ground state's."}, "notes": ["The gradients are for atoms at rest. Vzz is the tensor's principal value of largest size. A coupling is the size of eQVzz/h, for the isotope's tabulated quadrupole moment Q (Stone, IAEA, INDC(NDS)-0833, 2021).", "Spin–orbit coupling is left out, which can move the gradients at and beside Hf and Pt. In our tests it moved some heavy elements' by next to nothing, and Bi's in Bi₂Se₃ by over half.", "We haven't compared a gradient at Pt with measurement, so the known error doesn't cover it."], "caution": "Some of these results are doubtful; see the notes after them.", "structure": {"origin_choice": 2, "cell": {"a": 4.668, "b": 5.672, "c": 4.822}, "sites": [["Hf", "2a", 0.25, 0.25, 0.1706], ["Pt", "4e", 0.25, 0.5004, 0.6859], ["Zn", "2b", 0.25, 0.75, 0.2013]], "relaxed_in": "r²SCAN", "starting_structure": "a calculated one from the Open Quantum Materials Database"}, "values": {"sites": {"Hf": {"Vzz_1e21_V_per_m2": 4.51, "asymmetry": 0.35, "isotope": "177Hf", "quadrupole_coupling_size_MHz": 368, "highest_NQR_line_MHz": 77.8}, "Pt": {"Vzz_1e21_V_per_m2": 6.41, "asymmetry": 0.13, "Vzz_axis": "along its bonds to Hf and Zn"}, "Zn": {"Vzz_1e21_V_per_m2": 1.44, "asymmetry": 0.76, "isotope": "67Zn", "quadrupole_coupling_size_MHz": 4.25, "highest_NQR_line_MHz": 1.17}}}, "ground_state": {"method": "r²SCAN", "program": "dft", "energy_above_hull_meV_per_atom": 0, "magnetic_order": "none"}, "notes_on_the_results": {"notes": ["Among the atoms of Pt, Vzz lies along 2 different directions.", "By Löwdin's projections in the DFT code, Pt's d orbitals hold 9.02 electrons, and dxy + dx²−y² − (dxz + dyz)/2 − dz² is −0.02, with z along the axis of Vzz. These counts move charge from anions to cations, so they compare only between sites with like neighbours, and to about 0.03 electron. A positive imbalance makes Vzz more positive, but uneven p orbitals, which aren't counted, often outweigh it.", "The gradient at Pt is what is left of large parts that cancel.", "At Hf and Zn, a coarser mesh of k-points may change the gradient by up to a quarter, or by 0.04 × 10²¹ V/m² where it is small."]}, "run_times": {"this_property": ["r²SCAN single point with electric field gradients (8 atoms, 3,120 k-points): 2.4 min on 4 vCPUs (Intel Xeon).", "r²SCAN single point with electric field gradients on a coarser k-mesh as a check (8 atoms, 1,440 k-points): 34 s on 4 vCPUs (Intel Xeon).", "r²SCAN single point (8 atoms, 720 k-points): 41 s on 4 vCPUs (AMD EPYC).", "Together these used 15 vCPU-minutes."]}}